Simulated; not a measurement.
{"formula": "SrCF", "space_group": "C2/m", "property": "elastic stiffness", "method": {"name": "r²SCAN, from the stresses under strains of about 1% with the atoms relaxed, at 0 K", "program": "dft", "known_error": "In our tests of r²SCAN on semiconductors and insulators without moments, the bulk modulus was typically 6% from the measured one (167 crystals), and the shear modulus 4%, mostly too high (57)."}, "notes": ["The constants are the independent ones, in Voigt's notation, with x along a and y in the plane of a and b.", "The first three moduli are a polycrystal's, as Hill's means of Reuss's and Voigt's bounds, and they give the sound speeds and the Debye temperature. The hydrostatic bulk modulus is a single crystal's, in the limit of zero pressure. The minimum conductivity is Cahill's estimate of what vibrations alone would carry in the same solid fully disordered, at high temperature, and isn't the crystal's.", "An elastically stable crystal can still have unstable vibrations.", "The remaining notes are on the crystal's structure and ground state.", "The gap in r²SCAN is typically 20 to 30% too narrow, by our tests."], "caution": "Some of these results are doubtful; see the notes after them.", "structure": {"cell": {"a": 7.198, "b": 4.097, "c": 7.235, "beta": 95.52}, "sites": [["Sr", "4i", 0.1469, 0, 0.2676], ["C", "4i", 0.453, 0, 0.0682], ["F", "4i", 0.1775, 0, 0.613]], "relaxed_in": "r²SCAN", "starting_structure": "a calculated one from the Alexandria database"}, "values": {"bulk_modulus_GPa": 57.2, "shear_modulus_GPa": 18.3, "young_modulus_GPa": 49.6, "poisson_ratio": 0.36, "elastically_stable": true, "elastic_constants_GPa": {"C11": 99.1, "C12": 38.3, "C13": 49.0, "C22": 94.7, "C23": 32.1, "C33": 91.2, "C44": 11.6, "C55": 38.8, "C66": 24.4, "C15": -11.1, "C25": -2.3, "C35": -10.0, "C46": 13.6}, "density_g_per_cm3": 3.71, "hydrostatic_bulk_modulus_GPa": 56.3, "bulk_modulus_bounds_GPa": [56.3, 58.2], "shear_modulus_bounds_GPa": [10.6, 26.0], "universal_anisotropy_index": 7.3, "bulk_over_shear_modulus": 3.13, "young_moduli_along_x_y_z_GPa": [66.5, 77.1, 64.2], "linear_compressibilities_along_x_y_z_per_TPa": [4.74, 6.52, 6.5], "longitudinal_sound_speed_km_per_s": 4.69, "transverse_sound_speed_km_per_s": 2.22, "mean_sound_speed_km_per_s": 2.5, "debye_temperature_K": 285, "minimum_lattice_thermal_conductivity_W_per_m_K": 0.75}, "ground_state": {"method": "r²SCAN", "program": "dft", "energy_above_hull_meV_per_atom": 16, "magnetic_order": "none"}, "notes_on_the_results": {"notes": ["The crystal is so anisotropic that its polycrystal's shear modulus, and what follows from that, is only a rough guide."]}, "run_times": {"this_property": ["r²SCAN relaxation in a fixed cell for the elastic constants, 5 runs (6 atoms, 160 k-points): from 10 s (3 steps) to 15 s (5 steps) on 4 vCPUs (AMD EPYC), summing to 64 s.", "r²SCAN relaxation in a fixed cell for the elastic constants, 4 runs (6 atoms, 160 k-points, 5 steps): 8 to 10 s each on 16 vCPUs (AMD EPYC), summing to 37 s.", "Together these used 14 vCPU-minutes."]}}